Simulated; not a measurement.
{"property": "adsorption energy", "adsorbate": "HNEtMe", "adsorbate_name": "ethylmethylamine", "adsorbate_formula": "C3H9N", "surface": "a free monolayer of MoS₂", "series": ["Adsorption of the secondary amines on a free monolayer of MoS₂, changing the alkyl groups"], "definition": "The energy of the slab with one adsorbate, less those of the relaxed clean slab and the free adsorbate, so that a negative one means binding. It has no zero-point, thermal or spin–orbit term.", "method": "Plane-wave PAW DFT, with a dipole correction and Gaussian smearing of 0.01 eV, extrapolated to none. r²SCAN+rVV10 relaxed the slabs at a cutoff of 570 eV with a shifted 2×2 mesh. rev-vdW-DF2, RPBE-D3, HSE06-D3 and ωB97M-V are self-consistent single points on those structures, at 510 eV (570 for ωB97M-V). D3 is the dftd3 library's, with zero damping for RPBE and Becke–Johnson damping for HSE06. The free adsorbate is in a box, at Γ, relaxed from a conformer that the learned potential OrbMol chose. The DFT code's cutoffs are the middle of a smooth edge, and its single points have its search for lower electronic states. The slab's runs have no spin, and that with the adsorbate was tested for a magnetic state.", "slab": "The sheet has the bulk crystal's lattice, and one atom is held so that it can't drift. Its cell has 32 S and 16 Mo, and one adsorbate on one side, which is 0.72 per nm².", "search": "The learned potential PET-MAD with D3 and another learned potential proposed poses from 240 starts and 48 further moves. DFT took a few steps in 10 trials, and went on to relax 4. The search was for the whole molecule, and didn't look for its reactions, whose products may lie much lower. Starts were put in contact, so a barrier may lie between the gas and a structure here.", "known_errors": "Against 9 measured energies of hydrocarbons, N₂ and CO on graphite or graphene, r²SCAN+rVV10 passed our check. It missed them by 0.01 eV on average (3% of their mean), and changes between like cases by 0.02 eV (7%). The other methods' errors in the energies were 6% in rev-vdW-DF2 and 6% in RPBE-D3. No other layered crystal was checked, so this case counts as unchecked. In 76 adsorptions of molecules on silicon and, less often, its oxide and nitride, mostly weak ones, the mean differences from our values corrected to CCSD(T) were 8% (0.05 eV) for r²SCAN+rVV10, 10% for rev-vdW-DF2, 12% for ωB97M-V, 15% for RPBE-D3 and 17% for HSE06-D3. In 70 random cases, two searches that were at least as thorough as this one differed by over 0.05 eV in five (by up to 1.2 eV, or about 50%), and in a sixth only one of them found a minimum with the molecule whole. So a lower structure is missed in a few per cent or more. In 25 cases, 1.3 to 2 times the area moved the energy by 0.02 eV on average (1%), and 0.19 at most. In 27 cases on nine crystalline faces, a slab half as thick again moved it by 0.01 eV on average (1%) and 0.08 at most, but on rutile TiO₂(110) the thickness moved it by up to 0.3 eV (12%).", "adsorption_energy_eV": {"r²SCAN+rVV10": -0.4, "rev-vdW-DF2": -0.4, "RPBE-D3": -0.42, "HSE06-D3": -0.51, "ωB97M-V": -0.46}, "agreement": "The 5 functionals agree on the sign. They span 0.11 eV, or 27% of r²SCAN+rVV10's value.", "in_r²SCAN+rVV10": {"geometry": {"about": "A bond here is a distance within 0.4 Å of the sum of two covalent radii, or 0.3 Å with H.", "binding": "No atom of it is within bonding distance of the surface, and it has no ordinary hydrogen bond.", "pair_that_comes_nearest_to_a_bond_ang": {"adsorbate N to surface S": 3.23}, "height_of_its_lowest_N_over_the_outermost_S_ang": 2.86, "largest_move_in_the_slab_but_for_H_ang": {"Mo": 0.01}, "shortest_distance_to_its_periodic_images_ang": 7.49}, "parts_of_the_energy_eV": {"straining_the_slab": 0.0, "straining_the_adsorbate": 0.01, "joining_the_two_in_those_shapes": -0.41}, "rVV10's_term_within_the_whole_eV": -0.28, "bader_charges_e": {"net_on_the_adsorbate's_atoms": 0.03}, "dipole_of_the_free_adsorbate_debye": 0.9, "shift_of_the_vacuum_level_on_adsorption_eV": -0.39, "structure": {"about": "In Å, from the slab's nearest atom, with z along the outward normal.", "cell_ang": [[12.693, 0.0, 0.0], [-6.346, 10.992, 0.0], [0.0, 0.0, 24.0]], "adsorbate": ["C 1.56 -0.16 3.41", "C 1.57 1.35 3.43", "N 0.35 1.91 2.87", "C 0.21 3.33 3.15", "H 2.50 -0.56 3.80", "H 1.43 -0.54 2.39", "H 0.74 -0.55 4.02", "H 1.73 1.71 4.47", "H 2.42 1.74 2.84", "H -0.45 1.40 3.22", "H 1.02 3.88 2.66", "H -0.74 3.70 2.74", "H 0.24 3.57 4.22"], "nearest_atoms_of_the_slab": ["S 0.00 0.00 0.00", "S 1.60 2.75 0.00", "S 3.18 0.00 0.01", "S -1.58 2.75 0.01", "S 1.59 -2.75 0.00", "S 0.01 5.50 0.01", "S 3.18 5.49 0.00", "S 4.76 2.75 0.00", "S -3.17 5.50 0.01", "Mo 1.59 0.92 -1.55"]}}, "orbital_levels_from_the_vacuum_eV": {"about": "A thin slab's edges differ from a thick crystal's, and may be those of either face. An empty level within 1.2 eV of the vacuum is left out.", "r²SCAN+rVV10": {"clean_slab_over_the_whole_zone": {"highest_filled": -6.16, "lowest_empty": -4.4}, "free_adsorbate": {"highest_filled": -5.27}, "clean_slab_on_the_mesh": {"highest_filled": -6.19, "lowest_empty": -4.34}, "with_the_adsorbate_on_the_mesh": {"highest_filled": -5.42, "lowest_empty": -3.95, "shares_of_those_on_the_adsorbate": [0.89, 0.0]}}, "HSE06": {"clean_slab_over_the_whole_zone": {"highest_filled": -6.38, "lowest_empty": -4.23}, "free_adsorbate": {"highest_filled": -6.05}, "clean_slab_on_the_mesh": {"highest_filled": -6.44, "lowest_empty": -4.16}, "with_the_adsorbate_on_the_mesh": {"highest_filled": -6.01, "lowest_empty": -3.81, "shares_of_those_on_the_adsorbate": [0.52, 0.0]}}}, "runs_below": "They are those on the slab with its adsorbate, and any that ran out of memory. The references' had like inputs, and are left out with their warnings. The first steps were stopped after six on purpose, which the DFT code can call a failure.", "run_times": ["relaxations with a learned potential, and not DFT (61 atoms): 17 s on one shared H100.", "search for poses with the learned potential PET-MAD-S 1.6.0 and D3 (61 atoms): 738 s on 16 vCPUs (AMD EPYC).", "r²SCAN+rVV10 first steps from several poses in the DFT code, 3 runs (61 atoms): 266 to 845 s each on 8 vCPUs (AMD EPYC).", "r²SCAN+rVV10 relaxation, 4 runs (61 atoms): 48 to 151 s each on 8 vCPUs (AMD EPYC, Intel Xeon).", "r²SCAN+rVV10 single point, 2 runs (61 atoms): 574 to 1,217 s each on 8 vCPUs (AMD EPYC, Intel Xeon).", "rev-vdW-DF2 and RPBE single points (61 atoms): 57 s on 8 vCPUs (AMD EPYC).", "HSE06 single point (61 atoms): 563 s on 8 vCPUs (AMD EPYC).", "run in the DFT code that needed more memory: 797 s on 8 vCPUs (AMD EPYC).", "ωB97M-V single point (61 atoms): 1,666 s on 16 vCPUs (Intel Xeon)."]}